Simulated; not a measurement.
{"formula": "Bi2SeI", "space_group": "R-3m", "property": "band gap", "method": {"name": "HSE06, without phonons or spin–orbit coupling, but for the values that name the coupling", "program": "dft", "known_error": "In our tests HSE06 closed several narrow gaps, of up to 0.3 eV, and an optical one of 0.75 eV. A zero can also be false where the real crystal has a lower symmetry."}, "notes": ["The calculation keeps the crystal's symmetry, so it could miss a gap that needs orbitals or charges to order, or atoms to pair."], "caution": "The crystal's structure or ground state is in some doubt; see the notes after the results.", "structure": {"cell": {"a": 4.26, "c": 54.06}, "sites": [["Bi", "6c", 0, 0, 0.0526], ["Bi", "6c", 0, 0, 0.1826], ["Se", "6c", 0, 0, 0.3078], ["I", "6c", 0, 0, 0.4256]], "relaxed_in": "r²SCAN+rVV10", "starting_structure": "a calculated one, made by putting other elements into a structure from the Materials Project or the Crystallography Open Database and relaxing it with the learned potential PET-OMat"}, "values": {"band_gap_eV": 0.0, "band_gap_with_spin_orbit_eV": 0.0}, "ground_state": {"method": "r²SCAN+rVV10", "program": "dft", "energy_above_hull_meV_per_atom": 26, "band_gap_eV": 0.0, "band_gap_with_spin_orbit_eV": 0.0, "magnetic_order": "none"}, "notes_on_the_results": {"notes": ["The bands touch, cross or nearly do, so any gap is under 0.05 eV.", "The band edges aren't followed once the gap has closed, so how far the bands overlap or have crossed is unknown.", "When HSE06 is made self-consistent with spin–orbit coupling, any gap is still under 0.05 eV.", "The remaining notes are on the crystal's structure and ground state.", "The crystal's relaxation moved far from the starting structure.", "The ground state's bands, in r²SCAN+rVV10, touch or overlap only slightly, and that functional can close a real gap.", "Spin–orbit coupling takes the ground state's density of states at the Fermi level from 0.02 to 0.05 per eV per atom."]}, "run_times": {"this_property": ["HSE06 single point with band energies (8 atoms, 64 k-points, bands at 2 k-points): 53 s on 16 vCPUs (AMD EPYC).", "HSE06+SOC single point with band energies, 3 runs (8 atoms, 64 k-points): from 1.8 min (bands at 2 k-points) to 9.4 min (bands at 15 k-points) on 32 vCPUs, summing to 16 min.", "Together these used 8.5 vCPU-hours."]}}